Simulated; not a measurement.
{"formula": "BaScAu", "space_group": "P4/nmm", "property": "magnetic ground state among collinear orders", "method": {"name": "r²SCAN", "program": "dft", "known_error": "On metals with no moment on V to Ni or in an f shell in our tests, it told rightly whether a magnet has a net moment or is an antiferromagnet in 4 of 7, gave moments to 7 of 18 that have no magnetic order, and made weak magnets' moments several times too large. Its competing phases and elements may have used any of our builds. Put on one zero, their energies agreed within 0.13 meV per atom in nine of ten, but about one magnetic run in fifty ended in another state."}, "notes": ["The moments are spins alone, and a site's is that within a sphere whose radius is about 0.4 of its atom's shortest bond.", "The values with spin–orbit coupling rest on a further run, with no atom moved and the spins started along c. All the others leave it out."], "caution": "Some of these results are doubtful; see the notes after them.", "values": {"magnetic_order": "antiferromagnetic", "kind_of_order_is_decided_in_this_method": true, "net_moment_μB_per_formula_unit": 0.0, "site_moments_μB": {"Ba": [0.05, -0.05], "Sc": [0.24, -0.24], "Au": [0.03, -0.03]}, "with_spin_orbit": {"sizes_of_spin_moments_μB": {"Sc": 0.19}}, "without_it_on_the_same_k_points": {"sizes_of_spin_moments_μB": {"Sc": 0.26}}, "list_of_orders": [{"order": "the ground state's order (spins opposed in all of the Sc–Sc pairs at 7.61 Å)", "energy_meV_per_magnetic_atom": -9.2}, {"order": "parallel spins (0.1 μB on Sc)", "energy_meV_per_magnetic_atom": -2.9}, {"order": "no moments", "energy_meV_per_magnetic_atom": 0}]}, "structure": {"origin_choice": 2, "cell": {"a": 4.889, "c": 7.585}, "sites": [["Ba", "2c", 0.25, 0.25, 0.3723], ["Sc", "2a", 0.75, 0.25, 0], ["Au", "2c", 0.25, 0.25, 0.8204]], "relaxed_in": "r²SCAN", "starting_structure": "a calculated one from the Alexandria database"}, "ground_state": {"method": "r²SCAN", "program": "dft", "energy_above_hull_meV_per_atom": 85}, "notes_on_the_results": {"notes": ["By their coarse meshes of k-points, the list's energies can be several meV off.", "Spins are parallel out to 6.91 Å, and opposed in all of the Sc–Sc pairs at 7.59 Å and in none at 7.73 Å. The spins form alternating (001) layers, 7.6 Å apart. DFT often gives a metal weak moments that the real one lacks, so this one's may not be real.", "This is the lowest state found from nine collinear starts. The list's distances and energies, per Sc, are from rougher runs with fewer k-points, on the structure relaxed from parallel spins. With the two compared states relaxed and with the full k-points, this state lies 6.6 meV per Sc below the state without moments."]}}